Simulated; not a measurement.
{"formula": "NaVSi2O6", "space_group": "C2/c", "property": "electronic permittivity and Born charges", "method": {"name": "HSE06 perturbation theory, with the ions held, on the structure from r²SCAN+U (U = 1 eV on V), in its magnetic order", "program": "dft", "known_error": "In our tests of HSE06 on 15 magnetic insulators, beside four in which it gave no value or didn't finish, the electronic permittivity was typically 6% from the measured one, and no crystal's mean error was much over 10%, except in two compounds of Eu, whose values were 20 and 51% too high."}, "notes": ["The indices and the reflectance, at normal incidence, hold well below the gap and above the vibrations, and the polarisability is by Clausius and Mossotti's relation. A single permittivity is a mean over directions, and the single index and the reflectance follow from the mean electronic permittivity. The principal indices are listed lowest first, and the birefringence is their spread.", "Tensors have x along a and y in the plane of a and b, and a Born tensor is that of the atom at its site's listed position, with a row for each direction of the field. An element's sites are numbered in the structure's order.", "The structure's stability wasn't tested in HSE06.", "The remaining notes are on the crystal's structure and ground state.", "In our tests on oxides, the gap in r²SCAN with a U missed measured ones by 0.5 eV on average, and was about as often too wide as too narrow.", "r²SCAN+U can choose the wrong magnetic order, or give one to a crystal that really has none."], "structure": {"cell": {"a": 9.657, "b": 8.72, "c": 5.303, "beta": 106.69}, "sites": [["Na", "4e", 0, 0.199, 0.25], ["V", "4e", 0, 0.5935, 0.25], ["Si", "8f", 0.2078, 0.091, 0.7581], ["O", "8f", 0.1165, 0.4189, 0.1479], ["O", "8f", 0.1372, 0.2573, 0.6904], ["O", "8f", 0.1475, 0.01, 0.9852]], "relaxed_in": "r²SCAN+U (U = 1 eV on V)", "starting_structure": "a measured one from the Crystallography Open Database"}, "values": {"electronic_permittivity": 3.07, "refractive_index": 1.75, "principal_refractive_indices": [1.718, 1.768, 1.771], "birefringence": 0.054, "reflectance_below_the_gap": 0.075, "electronic_polarisability_Å3_per_formula_unit": 10.4, "electronic_permittivity_tensor": [[3.12, 0, -0.01], [0, 3.14, 0], [-0.01, 0, 2.95]], "born_charges_e": [{"site": "Na", "mean": 1.11, "tensor": [[1.08, 0, -0.03], [0, 1.14, 0], [0.01, 0, 1.13]]}, {"site": "V", "mean": 3.51, "tensor": [[3.8, 0, -0.27], [0, 3.89, 0], [-0.22, 0, 2.85]]}, {"site": "Si", "mean": 3.53, "tensor": [[3.51, -0.72, 0.14], [-0.52, 3.58, -0.32], [0.06, -0.01, 3.51]]}, {"site": "O1", "mean": -1.95, "tensor": [[-2.31, 0.57, -0.25], [0.55, -1.66, -0.21], [-0.21, -0.21, -1.88]]}, {"site": "O2", "mean": -2.03, "tensor": [[-2.09, 1.12, 0], [1.01, -2.71, 0.11], [0.03, 0.03, -1.28]]}, {"site": "O3", "mean": -1.87, "tensor": [[-1.55, -0.25, 0.26], [-0.2, -1.72, 0.7], [0.23, 0.72, -2.33]]}]}, "ground_state": {"method": "r²SCAN+U", "program": "dft", "energy_above_hull_meV_per_atom": 0, "magnetic_order": "antiferromagnetic"}, "run_times": {"this_property": ["HSE06 single point (20 atoms, 24 k-points, spin-polarised): 4.5 min on 16 vCPUs (AMD EPYC).", "HSE06 DFPT permittivity and Born charges with their ground state (20 atoms, 24 k-points, further k-points of its own for the field's response, spin-polarised): 3.9 min on 32 vCPUs (AMD EPYC).", "Together these used 3.3 vCPU-hours."]}}